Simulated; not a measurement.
{"formula": "LaCo2Ge2", "space_group": "I4/mmm", "property": "phonon spectrum", "method": {"name": "harmonic phonons by finite displacements in r²SCAN", "program": "The DFT code for the forces and phonopy 4.13 for the interpolation, with our own scripts for the force constants and sums", "known_error": "In our tests on crystals that r²SCAN makes magnetic metals, the highest optical frequency at Γ, without any longitudinal shift, was typically 4% from the measured one and at worst 19% (12 crystals), but it gave a stable ferromagnet (hcp Co) a large imaginary mode in two programs."}, "notes": ["The force constants are from frozen waves at 8 distinct wavevectors, on a superlattice that is at least 11 Å across.", "Its magnetic state has less symmetry than its space group, as has any distortion that comes with it, which can split modes, and where it makes two kinds of one named point, the softer is listed.", "The electrons are smeared by 0.15 eV, which weakens any anomaly that comes from the Fermi surface.", "The sums over the modes are given whether or not the crystal survives to each temperature, and leave out anharmonicity, thermal expansion, the electrons' part and the spins' part.", "The k-points can move a metal's low modes far: in our tests a denser mesh raised one by half in one metal, and made a large imaginary one real in another.", "The spectrum is that of this magnetic state, and weak moments that the real metal lacks could hide an instability.", "An instability that the Fermi surface causes between the calculated wavevectors could be missed, as could a weak one to a uniform strain.", "The Debye temperature is that of a Debye spectrum with the same mean frequency, and can lie far from the usual one, which rests on the sound waves.", "The dispersion's lines are in the reciprocal axes of the conventional cell, and run from Γ up to the wave that doubles the primitive cell. A point with * is interpolated, which is least sure for the lowest branches, and can make a real mode imaginary. The moments make some equivalent directions unlike. Each line is only one of those, and its indices don't say which.", "Wavevectors q are in the reciprocal axes of the conventional cell.", "The remaining notes are on the crystal's structure and ground state.", "r²SCAN can give a metal moments that are too large, or that the real one lacks, and can choose the wrong order."], "caution": "The crystal's structure or ground state is in some doubt; see the notes after the results.", "structure": {"cell": {"a": 4.141, "c": 10.112}, "sites": [["La", "2a", 0, 0, 0], ["Co", "4d", 0, 0.5, 0.25], ["Ge", "4e", 0, 0, 0.3621]], "relaxed_in": "r²SCAN", "starting_structure": "a calculated one from the Materials Project"}, "values": {"has_imaginary_modes": false, "highest_frequency_cm-1": 268, "optical_frequencies_at_gamma_cm-1": [119, 120, 124, 133, 137, 186, 191, 234, 258, 259, 265, 267], "frequencies_at_zone_boundary_cm-1": {"q = (1/2, 0, 1/2)": [83, 94, 95, 104, 107, 117, 143, 162, 170, 218, 218, 242, 242, 261, 261], "q = (1/2, 1/2, 0)": [87, 100, 111, 117, 125, 131, 137, 203, 211, 214, 215, 242, 243, 256, 258], "q = (0, 0, 1)": [87, 90, 92, 98, 101, 113, 129, 134, 177, 188, 237, 255, 258, 266, 268]}, "dispersion_cm-1": {"(ζ, 0, 0)": {"ζ = 0": [0, 0, 0, 119, 120, 124, 133, 137, 186, 191, 234, 258, 259, 265, 267], "ζ = 1/4*": [55, 61, 91, 109, 117, 120, 129, 148, 182, 193, 231, 253, 254, 260, 264], "ζ = 1/2*": [84, 86, 100, 104, 113, 117, 136, 168, 168, 218, 218, 240, 244, 260, 262], "ζ = 3/4*": [79, 79, 98, 99, 119, 126, 136, 140, 177, 186, 237, 252, 254, 258, 265], "ζ = 1": [87, 90, 92, 98, 101, 113, 129, 134, 177, 188, 237, 255, 258, 266, 268]}, "(ζ, ζ, 0)": {"ζ = 0": [0, 0, 0, 119, 120, 124, 133, 137, 186, 191, 234, 258, 259, 265, 267], "ζ = 1/8*": [44, 45, 71, 112, 126, 126, 130, 140, 184, 192, 234, 256, 259, 260, 266], "ζ = 1/4*": [78, 81, 100, 114, 128, 130, 133, 158, 184, 191, 234, 245, 255, 258, 265], "ζ = 3/8*": [90, 96, 104, 109, 128, 136, 143, 184, 198, 203, 228, 239, 251, 256, 260], "ζ = 1/2": [87, 100, 111, 117, 125, 131, 137, 203, 211, 214, 215, 242, 243, 256, 258]}, "(0, 0, ζ)": {"ζ = 0": [0, 0, 0, 119, 120, 124, 133, 137, 186, 191, 234, 258, 259, 265, 267], "ζ = 1/4*": [27, 27, 35, 119, 119, 121, 133, 137, 186, 189, 235, 257, 259, 266, 267], "ζ = 1/2*": [52, 52, 67, 115, 115, 118, 132, 135, 185, 187, 235, 256, 258, 266, 267], "ζ = 3/4*": [74, 74, 91, 105, 107, 115, 130, 134, 179, 188, 236, 255, 258, 266, 268], "ζ = 1": [87, 90, 92, 98, 101, 113, 129, 134, 177, 188, 237, 255, 258, 266, 268]}}, "density_of_states": {"bin_width_cm-1": 20, "percent_of_modes": [0, 0, 1, 4, 10, 15, 14, 5, 5, 8, 4, 8, 18, 7]}, "mean_frequency_cm-1": 169, "mean_frequency_by_element_cm-1": {"La": 107, "Co": 190, "Ge": 179}, "debye_temperature_of_the_mean_frequency_K": 324, "widest_gap_cm-1": 0, "zero_point_energy_meV_per_atom": 31.4, "vibrational_free_energy_meV_per_atom": {"50 K": 31, "100 K": 28, "200 K": 9, "298 K": -20, "600 K": -152, "1000 K": -387}, "vibrational_entropy_J_per_K_mol_atoms": {"50 K": 2.9, "100 K": 10.7, "200 K": 23.9, "298 K": 33.0, "600 K": 49.8, "1000 K": 62.5}, "isochoric_heat_capacity_J_per_K_mol_atoms": {"50 K": 6.8, "100 K": 15.6, "200 K": 21.8, "298 K": 23.4, "600 K": 24.6, "1000 K": 24.8}, "isochoric_specific_heat_at_298_K_J_per_g_K": 0.291, "mean_on_site_force_constant_N_per_m": {"La": 101, "Co": 138, "Ge": 155}, "rms_displacement_along_one_axis_at_298_K_Å": {"La": 0.077, "Co": 0.078, "Ge": 0.076}, "rms_displacement_along_one_axis_at_0_K_Å": {"La": 0.035, "Co": 0.042, "Ge": 0.039}, "rms_displacement_by_axis_at_298_K_Å": {"La": {"c": 0.086, "perpendicular to c": 0.072}, "Co": {"c": 0.081, "perpendicular to c": 0.076}, "Ge": {"c": 0.084, "perpendicular to c": 0.072}}}, "measured": ["Measured: Debye temperature 370 K (single crystal, calorimetric, relaxation calorimetry)."], "ground_state": {"method": "r²SCAN", "program": "dft", "energy_above_hull_meV_per_atom": 0, "magnetic_order": "antiferromagnetic"}, "notes_on_the_results": {"notes": ["The zone's boundary is listed only where a wave doubles the cell. The softest mode there has 68% of its kinetic energy on La, 22% on Ge and 11% on Co. La moves furthest.", "The spectrum has no gap wider than 6 cm⁻¹.", "The forces are those of its calculated antiferromagnetic order at 0 K.", "The remaining notes are on the crystal's structure and ground state.", "In its magnetic order, a distortion strains the crystal by up to 1.2%, which is averaged out in the structure that is given."]}, "run_times": {"this_property": ["r²SCAN single point, 36 runs (spin-polarised): from 19 s (10 atoms, 576 k-points) to 5.1 min (20 atoms, 288 k-points) on 16 vCPUs, summing to 83 min.", "phonopy, phonon spectrum and thermal properties from given force constants (5 atoms): 1 s on 4 vCPUs (Intel Xeon).", "phonopy, phonon density of states from given force constants (5 atoms): 1 s on 4 vCPUs (Intel Xeon).", "phonopy, phonon dispersion from given force constants (5 atoms): 1 s on 4 vCPUs (Intel Xeon).", "Together these used 22 vCPU-hours."]}}